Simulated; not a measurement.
{"formula": "BaAg2GeSe2S2", "space_group": "Fmm2", "property": "spin–orbit splittings at the band edges", "method": {"name": "r²SCAN with spin–orbit coupling", "program": "dft", "known_error": "In our tests on 11 semiconductors with no atom heavier than tellurium, r²SCAN's split-off energies were typically 5% under the measured ones (in Carrier and Wei, arXiv:cond-mat/0403409), while its gaps are usually too narrow, and its spin splittings have had only one test against measurement (Sakano et al., arXiv:1205.3005)."}, "notes": ["The bands, and so the gap, were made self-consistent with spin–orbit coupling, with no atom moved.", "Coordinates of k are in the reciprocal axes of the conventional cell.", "The remaining notes are on the crystal's structure and ground state.", "r²SCAN+rVV10 puts Cu's and Ag's filled d levels too high, so such a compound's gap is typically 0.6 to 1.1 eV too narrow, and can close."], "caution": "Some of these results are doubtful; see the notes after them.", "structure": {"cell": {"a": 9.748, "b": 9.984, "c": 8.125}, "sites": [["Ag", "8b", 0.25, 0.25, 0], ["Ba", "4a", 0, 0, 0.2325], ["Ge", "4a", 0, 0, 0.7245], ["Se", "8c", 0, 0.1941, 0.8888], ["S", "8d", 0.189, 0, 0.5727]], "relaxed_in": "r²SCAN+rVV10", "starting_structure": "a calculated one from the Open Quantum Materials Database"}, "values": {"r²SCAN_gap_without_the_coupling_eV": 0.68, "r²SCAN_gap_with_the_coupling_eV": 0.68, "valence_top_at": "zone-boundary point k = (0, 0, 1)", "conduction_bottom_at": "Γ", "valence_spin_splitting_meV": 0, "valence_spin_splitting_coefficient_α_eV_Å": 0.08, "conduction_spin_splitting_meV": 0, "conduction_spin_splitting_coefficient_α_eV_Å": 0.1}, "ground_state": {"method": "r²SCAN+rVV10", "program": "dft", "energy_above_hull_meV_per_atom": 9, "magnetic_order": "none"}, "notes_on_the_results": {"notes": ["r²SCAN's gap with the coupling, 0.68 eV, is well under HSE06's with spin–orbit coupling, 1.24, which can make the spin splittings many times too large.", "Without the coupling, neither edge is a threefold level that lies clear of the other bands, so no split-off energy is given.", "Spins at the valence edge: the band's two branches lie within 1 meV of each other. Near the zone-boundary point k = (0, 0, 1) they part by 2αk, with a linear coefficient α of 0.08 eV Å along [1 0 0], under 0.05 along [0 1 0], and next to nothing at right angles to both. The spins mix Rashba's pattern with Dresselhaus's. Their component along any one axis makes up at most 89% of their squared length, with each direction of k weighted by its splitting squared. Rashba's pattern makes up 18% of the spins' squared length, with the same weights.", "Spins at the conduction edge: the band's two branches lie within 1 meV of each other. Near Γ they part by 2αk, with a linear coefficient α of 0.10 eV Å along [1 0 0] and next to nothing across it. The spins keep mostly to one axis, along [0 1 0]. Their component along it makes up 98% of their squared length, with each direction of k weighted by its splitting squared. Rashba's pattern makes up 63% of the spins' squared length, with the same weights."]}, "run_times": {"this_property": ["r²SCAN single point, 2 runs (8 atoms): 10 s (4×4×4 k-mesh) and 24 s (6×6×6 k-mesh) on 4 vCPUs (Intel Xeon).", "r²SCAN single point with band energies (8 atoms, 5×5×5 k-mesh, bands at 130 k-points): 7 s on 16 vCPUs (AMD EPYC).", "r²SCAN single point with band energies (8 atoms, 5×5×5 k-mesh, bands at 23 k-points): 22 s on 4 vCPUs (Intel Xeon).", "r²SCAN+SOC single point with band energies (8 atoms, 72 k-points, with a search for the band edges over many further k-points): 41 s on 16 vCPUs (Intel Xeon).", "Together these used 17 vCPU-minutes."]}}